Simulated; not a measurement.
{"formula": "InSe", "space_group": "R3m", "property": "self-trapping of a carrier as a small polaron", "of": {"carrier": "hole"}, "method": {"name": "r²SCAN+rVV10 supercell at one k-point, searched from several distortions in PBEsol, with the carrier's self-interaction avoided by taking its energy from an orbital of the distorted, neutral cell and its forces from a run with a twentieth of it", "program": "VASP 6.6.1, with our DFT code for the permittivities", "known_error": "In 34 cases in oxides and halides, of which only three were free holes, it agreed with measurement on whether a carrier traps itself."}, "caution": "The crystal's structure or ground state is in some doubt; see the notes after the results.", "values": {"trapping_energy_eV": 0.0}, "structure": {"cell": {"a": 4.019, "c": 25.252}, "sites": [["In", "3a", 0, 0, 0], ["In", "3a", 0, 0, 0.1103], ["Se", "3a", 0, 0, 0.2832], ["Se", "3a", 0, 0, 0.4938]], "relaxed_in": "r²SCAN+rVV10", "starting_structure": "a calculated one from the Materials Project"}, "ground_state": {"method": "r²SCAN+rVV10", "program": "our DFT code", "energy_above_hull_meV_per_atom": 0, "magnetic_order": "none"}, "notes_on_the_results": {"notes": ["The supercell has 48 atoms, and its images lie 11.9 Å apart. In that cell, at one mean-value k-point, away from Γ, VASP relaxed six starting distortions with PBEsol, in which none bound the hole, and then the likeliest of them with r²SCAN+rVV10. In r²SCAN+rVV10, at that k-point, the undistorted cell's highest filled orbital is 73% on Se and 27% on In, counting only what lies within spheres about the atoms.", "No self-trapped hole was found. From the likeliest starting structure it spread too far to count as localised in both functionals, even when the forces that it exerts on the atoms were artificially increased. So the trapping energy is given as 0. A large polaron, wider than the cell, isn't ruled out.", "A starting distortion around a single atom was calculated for Se and In. A lower state may have been missed, since the starting structures covered one of the two sites of In.", "The remaining notes are on the crystal's structure and ground state.", "At its size, the gap in r²SCAN+rVV10 is typically 20 to 40% too narrow, by our tests, and can be under half the real one."]}, "run_times": {"this_property": ["Our DFT code, r²SCAN single point, 2 runs (4 atoms): 4 s (100 k-points) and 9 s (392 k-points) on 4 vCPUs (AMD EPYC).", "Our DFT code, r²SCAN single point with band energies, 2 runs (4 atoms, 242 k-points): 8 s (bands at 16 k-points) and 11 s (bands at 150 k-points) on 4 vCPUs (AMD EPYC).", "Our DFT code, r²SCAN DFPT Γ-point phonons, permittivity and Born charges with their ground state (4 atoms, 242 k-points, further k-points of its own for the field's response): 24 s on 16 vCPUs (AMD EPYC).", "pydefect, finite-size charge corrections: 3 s on 4 vCPUs (Intel Xeon)."]}}